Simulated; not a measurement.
{"formula": "ErMo6Se8", "space_group": "R-3", "property": "electric field gradients and quadrupole couplings", "method": {"name": "r²SCAN", "program": "our DFT code", "known_error": "In our tests on 74 crystals, 83 quadrupole couplings of various elements lay typically 10% from the measured ones, and within 25% four times in five, though small ones can be far off."}, "notes": ["The gradients are for atoms at rest. Vzz is the tensor's principal value of largest size. A coupling is the size of eQVzz/h, for the isotope's tabulated quadrupole moment Q (Stone, IAEA, INDC(NDS)-0833, 2021). A site's number counts its element's sites in the structure's order.", "In our tests on five metals of lanthanides with 4f in the core, each relaxed in both codes, our DFT code's and VASP's gradients at atoms other than the lanthanide and Pt differed by up to a quarter, and small ones and their asymmetries by more.", "Any hyperfine field from the 4f moments of Er is left out.", "The remaining notes are on the crystal's structure and ground state.", "Er is calculated as trivalent, with its 4f electrons held in the core, so their moment and levels are left out. Its PAW file is pslibrary's, regenerated with an added f projector that was set by agreement with VASP."], "caution": "Some of these results are doubtful; see the notes after them.", "values": {"sites": {"Er": {"Vzz_1e21_V_per_m2": null}, "Mo": {"Vzz_1e21_V_per_m2": 3.26, "asymmetry": 0.93, "Vzz_axis": "towards a neighbouring Se", "isotope": "95Mo", "quadrupole_coupling_size_MHz": 1.73, "highest_NQR_line_MHz": 0.464}, "Se1": {"Vzz_1e21_V_per_m2": 4.16, "asymmetry": 0.0}, "Se2": {"Vzz_1e21_V_per_m2": -9.46, "asymmetry": 0.24}}}, "structure": {"cell": {"a": 9.497, "c": 11.773}, "sites": [["Er", "3a", 0, 0, 0], ["Mo", "18f", 0.0179, 0.1698, 0.4059], ["Se", "6c", 0, 0, 0.2357], ["Se", "18f", 0.0064, 0.6262, 0.7483]], "relaxed_in": "r²SCAN", "starting_structure": "a calculated one from the Materials Project"}, "ground_state": {"method": "r²SCAN", "program": "our DFT code", "energy_above_hull_meV_per_atom": 22, "magnetic_order_without_4f_moments": "none"}, "notes_on_the_results": {"notes": ["In 10²¹ V/m², Vzz comes out as −18.4 (asymmetry 0.00) at Er. That isn't given as a value, since the 4f electrons are frozen as a round shell, which leaves out their own gradient.", "By Löwdin's projections, Mo's d orbitals hold 5.24 electrons, and dxy + dx²−y² − (dxz + dyz)/2 − dz² is +0.02, with z along the axis of Vzz. These counts move charge from anions to cations, so they compare only between sites with like neighbours, and to about 0.03 electron. A positive imbalance makes Vzz more positive, but uneven p orbitals, which aren't counted, often outweigh it.", "At Se1 and Se2, a coarser mesh of k-points may change the gradient by up to a quarter, or by 0.04 × 10²¹ V/m² where it is small.", "Where the asymmetry is near 1, Vzz's sign and axis say little.", "The remaining notes are on the crystal's structure and ground state.", "The ground state's Fermi level lies about 0.2 eV below a gap of about 1.0 eV, with 1 hole between them for every 15 atoms."]}, "run_times": {"this_property": ["Our DFT code, r²SCAN single point with electric field gradients, 2 runs (15 atoms): 17 s (320 k-points) and 30 s (686 k-points) on 16 vCPUs (AMD EPYC).", "Our DFT code, r²SCAN single point (15 atoms, 320 k-points): 26 s on 16 vCPUs (AMD EPYC).", "Together these used 19 vCPU-minutes."]}}